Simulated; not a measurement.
{"formula": "La4In5Ge2", "space_group": "P2/m", "property": "relaxed structure and formation energy", "method": {"name": "r²SCAN", "program": "dft", "known_error": "On alloys and other crystals with few anions or none in our tests, it missed measured formation enthalpies by 0.05 eV per atom and volumes by 1.5% on average. Its competing phases and elements may have used any of our builds. Put on one zero, their energies agreed within 0.13 meV per atom in nine of ten, but about one magnetic run in fifty ended in another state."}, "notes": ["A learned potential took the relaxation's first steps, and DFT finished it. No distortion of lower symmetry was looked for, except any that an order of spins or orbitals brings, so the crystal may be unstable against one.", "The hull is built from a list of measured and predicted phases of these elements, in the same method. Most of those were relaxed by a learned potential and then loosely by DFT, which in a few left the potential's cell as it was.", "The states at the Fermi level are averaged over about 0.1 eV.", "A label such as La1 counts that element's sites, in the structure's order.", "The formation energy is relative to double hcp La, tetragonal In and diamond Ge.", "Our list of phases has no other structure of this formula, so none was compared."], "structure": {"cell": {"a": 7.661, "b": 4.633, "c": 8.865, "beta": 92.08}, "sites": [["La", "2m", 0.2646, 0, 0.595], ["La", "2m", 0.2903, 0, 0.1413], ["In", "1b", 0, 0.5, 0], ["In", "2n", 0.0508, 0.5, 0.3384], ["In", "2n", 0.3648, 0.5, 0.8715], ["Ge", "2n", 0.4197, 0.5, 0.3742]], "relaxed_in": "r²SCAN", "before_relaxation": {"source": "a calculated one from the Alexandria database", "space_group": "P2/m", "cell": {"a": 7.76, "b": 4.567, "c": 8.944, "beta": 92.71}, "sites": [["La", "2m", 0.2682, 0, 0.5916], ["La", "2m", 0.2935, 0, 0.142], ["In", "1b", 0, 0.5, 0], ["In", "2n", 0.0468, 0.5, 0.3375], ["In", "2n", 0.363, 0.5, 0.8704], ["Ge", "2n", 0.4189, 0.5, 0.373]]}}, "values": {"formation_energy_eV_per_atom": -0.692, "energy_above_hull_meV_per_atom": 68, "cohesive_energy_eV_per_atom": 3.92, "band_gap_eV": 0.0, "states_at_fermi_level_per_eV_per_atom": 0.56, "unenhanced_sommerfeld_coefficient_mJ_per_K2_per_mol_of_atoms": 1.31, "density_g_per_cm3": 6.73, "volume_Å3_per_atom": 28.58, "magnetic_order": "none", "dimensions_of_bonding": 3, "is_polar": false, "nearest_neighbours_Å": {"Ge–Ge": 2.51, "In–Ge": 2.78, "In–In": 3.0, "La–Ge": 3.23}, "neighbours": {"La1": "4 Ge (2 at 3.28 and 2 at 3.35 Å), 6 In (2 at 3.41, 2 at 3.44 and 2 at 3.60 Å) and 3 La (1 at 4.03, 1 at 4.04 and 1 at 4.06 Å)", "La2": "2 Ge at 3.23 Å, 8 In at 3.39 to 3.52 Å and 3 La (1 at 4.03, 1 at 4.06 and 1 at 4.15 Å)", "In1": "4 In (2 at 3.01 and 2 at 3.06 Å) and 4 La at 3.42 Å", "In2": "1 Ge at 2.83 Å, 3 In (1 at 3.00, 1 at 3.01 and 1 at 3.63 Å) and 6 La (2 at 3.41, 2 at 3.47 and 2 at 3.60 Å)", "In3": "1 Ge at 2.78 Å, 3 In (1 at 3.02, 1 at 3.06 and 1 at 3.63 Å) and 6 La (2 at 3.39, 2 at 3.44 and 2 at 3.52 Å)", "Ge": "1 Ge at 2.51 Å, 2 In at 2.78 and 2.83 Å and 6 La (2 at 3.23, 2 at 3.28 and 2 at 3.35 Å)"}, "lowest_mixture_of_other_formulas": [{"formula": "LaIn2", "space_group": "Imma", "share_of_atoms": 0.545, "formation_energy_eV_per_atom": -0.67, "structure_is_from": "the Materials Project"}, {"formula": "La2InGe2", "space_group": "P4/mbm", "share_of_atoms": 0.455, "formation_energy_eV_per_atom": -0.868, "structure_is_from": "the Materials Project"}], "energy_above_that_mixture_meV_per_atom": 68}, "notes_on_the_results": {"notes": ["No lower state came from starting with parallel or opposed spins."]}, "run_times": {"relaxation_and_ground_state": ["The learned potential PET-MAD, first guess at the structure, which DFT may not use (11 atoms): 11 s on 4 vCPUs (AMD EPYC).", "r²SCAN single point, 4 runs (11 atoms): from 13 s (120 k-points, light settings) to 68 s (36 k-points, spin-polarised) on 4 vCPUs, summing to 1.9 min.", "r²SCAN single point, 9 runs: from 11 s (11 atoms, 108 k-points, spin-polarised, light settings) to 21 s (22 atoms, 60 k-points, spin-polarised, light settings) on 16 vCPUs, summing to 2.3 min.", "r²SCAN relaxation, 2 runs (11 atoms): 17 s (120 k-points, 6 steps) and 25 s (280 k-points, 5 steps) on 16 vCPUs (AMD EPYC).", "r²SCAN single point with band energies (11 atoms, 144 k-points, bands at 218 k-points): 24 s on 16 vCPUs (Intel Xeon).", "Together these used 63 vCPU-minutes."]}}